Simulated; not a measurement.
{"formula": "Tl2MgGeSe4", "space_group": "I-42m", "property": "Bader charges", "method": {"name": "r²SCAN+rVV10, with Bader's analysis of the density", "program": "our DFT code", "known_error": "In our tests on over 100 crystals, our DFT code's and VASP's mean charges of an element differed by 0.01 e in the median, and by about 0.3 e at most, in perchlorates, where our DFT code's match a calculation with all the electrons."}, "notes": ["A Bader charge is not an oxidation state: in a salt it's usually smaller, and in an alloy it also counts how the atoms share the space.", "Our own script averages the atoms' charges, and gives any maximum of the density on a bond between two like atoms of a non-metal or metalloid to those atoms.", "The values leave out spin–orbit coupling.", "The remaining notes are on the crystal's structure and ground state.", "Without spin–orbit coupling, a narrow gap in r²SCAN+rVV10 of a compound of Sb, Te, Hg or Tl can be too wide as well as too narrow.", "With spin–orbit coupling a gap in r²SCAN+rVV10 is usually too narrow, so it needn't be nearer the real one than the gap without."], "values": {"mean_charges_e": {"Tl": 0.57, "Mg": 1.64, "Ge": 1.01, "Se": -0.95}, "mean_basin_volumes_Å3": {"Tl": 27.3, "Mg": 6.9, "Ge": 15.3, "Se": 33.8}}, "structure": {"cell": {"a": 8.029, "c": 6.583}, "sites": [["Tl", "4c", 0, 0.5, 0], ["Mg", "2a", 0, 0, 0], ["Ge", "2b", 0, 0, 0.5], ["Se", "8i", 0.1642, 0.1642, 0.2754]], "relaxed_in": "r²SCAN+rVV10", "starting_structure": "a calculated one, made by putting other elements into a structure from the Materials Project or the Crystallography Open Database and relaxing it with the learned potential PET-OMat"}, "ground_state": {"method": "r²SCAN+rVV10", "program": "our DFT code", "energy_above_hull_meV_per_atom": 0, "magnetic_order": "none"}, "run_times": {"this_property": ["Our DFT code, r²SCAN+rVV10 single point with Bader charges (8 atoms, 192 k-points): 60 s on 4 vCPUs (Intel Xeon)."]}}